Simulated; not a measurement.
{"formula": "AgMnPaS4", "space_group": "Imma", "property": "effective masses", "method": {"name": "r²SCAN without spin–orbit coupling or phonons, as the bare bands' conductivity masses, averaged over each edge's carriers at 300 K", "program": "The DFT code and BoltzTraP2 26.3.1"}, "notes": ["A carrier's mass is the harmonic mean over directions.", "The distance to the next band is the least at one k-point, among the states within 0.1 eV of the edge.", "The moments are held in their order, which a real crystal may have lost at 300 K. Another order, even of nearly the same energy, can halve or double a heavy mass.", "In reality an actinide's 5f bands are much changed by spin–orbit coupling and by correlation, which are left out, so the figures for any edge that is made of them are only a rough guide.", "The remaining notes are on the crystal's structure and ground state.", "Few compounds of Pa have been made, so a missing competing phase is likelier than usual.", "With spin–orbit coupling a gap in r²SCAN is usually too narrow, so it needn't be nearer the real one than the gap without.", "r²SCAN can choose the wrong magnetic order, or give one to a crystal that really has none."], "caution": "Some of these results are doubtful; see the notes after them.", "structure": {"cell": {"a": 7.541, "b": 8.177, "c": 10.321}, "sites": [["Ag", "4e", 0, 0.25, 0.6692], ["Mn", "4c", 0.25, 0.25, 0.25], ["Pa", "4a", 0, 0, 0], ["S", "8h", 0, 0.0386, 0.251], ["S", "8i", 0.2315, 0.25, 0.9965]], "relaxed_in": "r²SCAN", "starting_structure": "a calculated one from the Alexandria database"}, "values": {"electron_mass_mₑ": 3.7, "electron_masses_by_direction_mₑ": {"along a": 2.9, "along b": 3.2, "along c": 6.2}, "electron_density_of_states_mass_mₑ": 3.2, "effective_density_of_conduction_states_at_300_K_per_cm3": 1.4e+20, "distance_to_the_next_conduction_band_of_its_spin_eV": 0.0, "hole_mass_mₑ": 1.1, "hole_masses_by_direction_mₑ": {"along b": 0.72, "along a": 0.79, "along c": 27}, "hole_density_of_states_mass_mₑ": 2.2, "effective_density_of_valence_states_at_300_K_per_cm3": 8.5e+19, "distance_to_the_next_valence_band_of_its_spin_eV": 0.0}, "ground_state": {"method": "r²SCAN", "program": "dft", "energy_above_hull_meV_per_atom": 0, "magnetic_order": "antiferromagnetic"}, "notes_on_the_results": {"notes": ["The gap of these bands, 0.82 eV, is well under HSE06's, 1.85, so their edges may be other states than the real ones, or have other shapes.", "The magnetic cell is twice as large as the crystal's primitive cell. That folds the bands, so the next band can be the same one, brought from another wavevector.", "The remaining notes are on the crystal's structure and ground state.", "The ground state's band edges weren't searched for again with spin–orbit coupling, so its gap with that may be too wide.", "Without a U, the gap in r²SCAN of a compound with moments on an open d shell can be several times too narrow."], "on_the_method": {"known_error": "We have no test on magnets or on bands as narrow as its electrons', whose masses depend strongly on the functional, and whose real carriers often hop as small polarons."}}, "run_times": {"this_property": ["r²SCAN single point with band energies, 8 runs (28 atoms, 64 k-points, spin-polarised): from 39 s (bands at 4 k-points) to 2.8 min (bands at 149 k-points) on 16 vCPUs (Intel Xeon), summing to 15 min.", "BoltzTraP2, band interpolation and Boltzmann transport (28 atoms, 36 bands, 376 irreducible k-points): 13 s on 4 vCPUs (AMD EPYC).", "Together these used 3.9 vCPU-hours."]}}